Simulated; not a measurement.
{"formula": "Ca2Ni3Ga9", "space_group": "C2/c", "property": "Bader charges", "method": {"name": "r²SCAN, with Bader's analysis of the density", "program": "our DFT code", "known_error": "In our tests on over 100 crystals, our DFT code's and VASP's mean charges of an element differed by 0.01 e in the median, and by about 0.3 e at most, in perchlorates, where our DFT code's match a calculation with all the electrons."}, "notes": ["Sites are numbered by element in the order of the structure's list, and are given only where an element's atoms differ by 0.05 e or more.", "A Bader charge is not an oxidation state: in a salt it's usually smaller, and in an alloy it also counts how the atoms share the space.", "Our own script averages the atoms' charges, and gives any maximum of the density on a bond between two like atoms of a non-metal or metalloid to those atoms.", "Electrons between the atoms, as in an electride, count as an atom's unless the density has a maximum there."], "values": {"mean_charges_e": {"Ca": 1.29, "Ni": -0.56, "Ga": -0.1}, "charges_of_unlike_sites_e": {"Ga1": -0.12, "Ga2": -0.11, "Ga3": -0.01, "Ga4": -0.13, "Ga5": -0.13}, "mean_basin_volumes_Å3": {"Ca": 12.7, "Ni": 14.9, "Ga": 16.7}}, "structure": {"cell": {"a": 12.763, "b": 7.352, "c": 10.339, "beta": 114.54}, "sites": [["Ca", "8f", 0.1674, 0.0836, 0.2506], ["Ni", "4c", 0.25, 0.25, 0], ["Ni", "8f", 0.0839, 0.2475, 0.5004], ["Ga", "4e", 0, 0.3732, 0.25], ["Ga", "8f", 0.0604, 0.0837, 0.9303], ["Ga", "8f", 0.1034, 0.4161, 0.0596], ["Ga", "8f", 0.1048, 0.3126, 0.7489], ["Ga", "8f", 0.2259, 0.4172, 0.4293]], "relaxed_in": "r²SCAN", "starting_structure": "a calculated one from the Alexandria database"}, "ground_state": {"method": "r²SCAN", "program": "our DFT code", "energy_above_hull_meV_per_atom": 46, "magnetic_order": "none"}, "run_times": {"this_property": ["Our DFT code, r²SCAN single point with Bader charges (28 atoms, 192 k-points): 43 s on 16 vCPUs (AMD EPYC)."]}}